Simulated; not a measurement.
{"material": "amorphous SiO₂/largely crystalline HfO₂ with an oxide layer of 75% Th and 25% Ba", "family": "dipole layers between amorphous silica and largely crystalline hafnia", "design": {"dopant": "Th", "codopant": "Ba", "share": 25}, "added_cations_1e14_per_cm2": {"Ba": 1.81, "Th": 5.44}, "method": "Learned potentials made this structure. NEP89 quenched the two films, and PET-MAD relaxed them, and then, with every mass set to 25 u, melted the middle of the stack at 5000 K, held it at 3200 K for 4.5 ps, cooled it to 1400 K in 9 ps and then to 100 K, and relaxed it. r²SCAN at 500 eV (PAW, Γ point, dipole correction) then relaxed it for up to 12 steps, towards 0.12 eV/Å. Atoms tagged 0 stayed where the potentials put them, and those tagged 2 moved as one body. The undoped stacks' and crystalline oxides' values were calculated beforehand in the DFT code, with the same PAW files. A threshold shift is the vacuum step of a blank, which is the same stack with a layer of HfO₂, less this stack's.", "check_against_measurements": "This method missed its check: for six elements, differences between mean shifts were 0.32 V off, where 0.25 was allowed and predicting no change gives 0.44. That supports a large change's direction, and not its size. The other quantities are unchecked. No measured shift was compared for Ba. No measured shift was compared for Th.", "limits": "There is no silicon channel, gate metal or fixed charge, and the layer was put at the interface by hand. The potentials have no explicit long-range electrostatics. PET-MAD's energies favour large dipoles more than r²SCAN's do, so it probably exaggerates differences between layers. The slab's free faces can set its gap. The melt's height is fixed by an assumed volume for each oxide, which the added thickness mostly repeats.", "note": "This is one small glass. Its step scatters from glass to glass by 0.6 to 1.2 V, depending on the layer, so only the mean of many is a prediction. A state's shares are as the DFT code divides it among the atoms, and another division would give other shares.", "zero_of_the_shifts": "The blank only adds HfO₂ to HfO₂, which should shift nothing, yet its vacuum step lies 0.26 ± 0.05 V from that of the stack with no layer, for an unknown cause. So the zero of these shifts is unsure by about that much, and those from the blank were mostly more negative than the measured ones.", "threshold_shift_of_all_cells_V": {"mean": -0.793, "standard_error": 0.072, "cells": 128, "mean_from_the_stack_with_no_layer": -0.529}, "r2SCAN": {"vacuum_step_hafnia_less_silica_eV": -1.239, "slab_gap_eV": 4.085, "highest_filled_state_shares": {"Si": 0.0, "O": 0.93, "Hf": 0.02, "Th": 0.04, "Ba": 0.0}, "lowest_empty_state_shares": {"Si": 0.0, "O": 0.39, "Hf": 0.61, "Th": 0.0, "Ba": 0.0}, "threshold_shift_V": -1.163, "largest_force_left_eV_per_angstrom": 0.089, "dopants": {"Ba": {"effective_coordination_number": 6.54, "oxygen_bond_angstrom": 2.801, "share_of_its_oxygens_on_Si": 0.5, "share_of_its_oxygens_on_Hf": 0.71}, "Th": {"effective_coordination_number": 5.23, "oxygen_bond_angstrom": 2.298, "share_of_its_oxygens_on_Si": 0.41, "share_of_its_oxygens_on_Hf": 0.63}}, "Si_O_Si_bridges": 41, "oxygens_on_one_Si": 14, "O_O_bonds": 0}, "structure_from_the_learned_potentials": {"cell_angstrom": [10.5, 10.5, 30.0], "elements": "Si O O O O O Si Si Si O O Si O O O O Si O Si O O Si Si O O O Si O O Si O O Si Si O Si O Si O O Si Si Si O O O O O Si O O O O O O O O O Si O O O Si O Si O Si O O O Si O Hf Hf Hf O O O O O O O O O O O O Hf Hf Hf O O Hf Hf Hf O Hf Hf O Hf Hf O O O O O Hf O O O Hf Hf O Hf O O O Hf O Hf O O O O O O O O Hf O O O O O O Hf Hf Hf O Hf O O O O O Th O O Th Ba O O O O Th O O Th Ba O Th O O Th O O", "tags": "1110001011101001010110000001010001111000110010010101001010110110100101012222112221122111111211222121212111221111211122122111122222122121222111221111111111111111111111", "positions_angstrom": [[9.893, 6.543, 11.049], [9.067, 5.471, 10.021], [3.768, 1.882, 10.992], [1.648, 9.165, 5.756], [3.771, 7.743, 5.379], [7.476, 1.032, 6.02], [4.46, 8.472, 17.272], [8.667, 5.42, 8.433], [4.002, 8.862, 11.044], [8.98, 0.085, 14.764], [7.356, 1.59, 13.512], [5.131, 8.196, 6.166], [7.199, 10.264, 17.441], [7.151, 5.95, 8.313], [3.136, 3.356, 7.322], [4.1, 0.465, 13.282], [9.757, 3.975, 6.41], [9.298, 6.147, 12.481], [4.71, 3.02, 7.294], [6.407, 1.391, 10.458], [2.015, 4.308, 9.491], [0.182, 9.459, 6.372], [2.316, 7.725, 6.075], [6.136, 0.165, 8.042], [9.752, 8.157, 6.035], [8.655, 4.036, 7.599], [6.038, 0.501, 6.482], [1.805, 1.526, 12.789], [9.465, 2.635, 5.605], [1.804, 4.792, 11.029], [4.958, 1.707, 6.356], [1.26, 6.576, 5.656], [10.224, 6.617, 6.22], [3.114, 0.848, 12.095], [1.287, 3.815, 14.334], [5.155, 2.458, 10.41], [2.815, 9.977, 11.241], [5.891, 5.716, 7.324], [1.317, 1.88, 8.623], [0.708, 3.971, 7.127], [6.406, 10.458, 9.613], [4.619, 4.471, 12.585], [0.189, 0.71, 8.782], [9.818, 6.382, 7.792], [8.568, 9.94, 12.242], [0.458, 9.828, 7.948], [9.933, 0.17, 5.657], [7.845, 9.751, 9.759], [9.016, 1.282, 6.373], [0.794, 3.719, 11.722], [6.062, 6.858, 6.15], [10.234, 0.243, 10.279], [9.345, 1.273, 7.994], [4.539, 5.926, 8.215], [3.54, 7.671, 10.031], [2.402, 7.455, 7.685], [9.676, 8.104, 10.663], [9.585, 5.311, 5.482], [0.868, 2.837, 13.113], [5.529, 3.774, 11.311], [4.741, 8.423, 7.736], [5.266, 9.585, 10.32], [7.863, 0.022, 13.586], [5.104, 2.772, 8.838], [9.111, 9.623, 10.756], [5.697, 9.625, 5.659], [1.774, 3.389, 8.192], [0.984, 6.196, 10.966], [5.662, 4.224, 6.724], [5.432, 5.709, 13.213], [3.788, 7.325, 8.492], [4.429, 8.224, 12.434], [4.461, 4.465, 24.182], [7.961, 9.718, 24.2], [6.211, 1.801, 23.085], [7.961, 0.686, 22.807], [7.676, 2.19, 18.774], [8.087, 7.696, 18.781], [6.212, 8.423, 24.569], [4.462, 3.212, 22.597], [7.965, 8.467, 22.614], [0.649, 5.176, 19.953], [4.489, 9.949, 17.992], [6.209, 5.612, 24.614], [6.208, 0.366, 24.621], [4.502, 1.794, 18.954], [5.917, 9.613, 20.274], [4.458, 8.22, 20.464], [8.666, 2.32, 15.12], [7.939, 8.435, 16.869], [3.759, 8.454, 15.808], [4.461, 0.685, 22.8], [7.778, 8.552, 20.531], [2.385, 5.909, 18.812], [4.46, 9.719, 24.196], [0.96, 0.686, 22.8], [0.961, 4.466, 24.187], [7.798, 3.352, 20.398], [4.463, 8.465, 22.613], [9.783, 6.281, 18.773], [7.959, 4.465, 24.185], [3.01, 4.433, 20.113], [2.711, 0.369, 24.618], [9.731, 9.426, 17.12], [0.704, 10.408, 19.825], [8.54, 4.825, 19.294], [2.712, 7.055, 23.094], [9.707, 3.173, 24.56], [2.692, 1.955, 20.951], [6.865, 2.492, 16.032], [4.512, 3.142, 20.481], [1.116, 8.591, 20.492], [9.714, 8.425, 24.57], [6.281, 0.607, 18.995], [9.748, 2.438, 20.732], [1.743, 10.497, 17.358], [7.962, 5.94, 22.802], [9.71, 1.804, 23.089], [6.19, 7.229, 21.001], [9.712, 7.056, 23.095], [2.713, 5.614, 24.615], [8.275, 10.368, 19.934], [3.377, 1.943, 16.12], [9.714, 7.592, 20.851], [1.361, 2.348, 18.7], [2.712, 3.174, 24.552], [0.956, 3.213, 22.603], [9.712, 0.368, 24.621], [2.711, 1.802, 23.083], [7.96, 3.213, 22.6], [6.0, 4.309, 19.938], [9.711, 5.614, 24.615], [0.962, 5.938, 22.801], [2.696, 7.169, 20.934], [0.961, 8.464, 22.613], [1.131, 3.336, 20.477], [0.961, 9.72, 24.196], [6.212, 7.056, 23.093], [6.21, 3.171, 24.554], [2.728, 0.624, 18.971], [6.243, 1.922, 20.979], [1.026, 7.561, 18.808], [4.462, 5.938, 22.796], [2.711, 8.426, 24.567], [5.924, 7.81, 16.842], [5.486, 7.762, 14.264], [3.194, 4.882, 11.851], [3.409, 4.855, 17.431], [1.888, 3.471, 16.533], [6.446, 4.78, 17.441], [6.504, 9.786, 14.082], [3.945, 7.463, 18.531], [10.199, 1.945, 16.39], [7.799, 7.592, 14.93], [9.695, 0.898, 18.516], [8.944, 6.468, 16.906], [4.507, 3.333, 13.712], [9.688, 6.204, 14.796], [8.171, 3.703, 11.978], [0.514, 7.978, 14.831], [0.702, 9.942, 15.556], [3.006, 9.649, 20.322], [9.889, 2.282, 13.368], [5.152, 1.544, 14.91], [0.803, 5.328, 17.46], [8.586, 4.267, 14.718]]}, "structure_after_r2SCAN": {"cell_angstrom": [10.5, 10.5, 30.0], "elements": "Si O O O O O Si Si Si O O Si O O O O Si O Si O O Si Si O O O Si O O Si O O Si Si O Si O Si O O Si Si Si O O O O O Si O O O O O O O O O Si O O O Si O Si O Si O O O Si O Hf Hf Hf O O O O O O O O O O O O Hf Hf Hf O O Hf Hf Hf O Hf Hf O Hf Hf O O O O O Hf O O O Hf Hf O Hf O O O Hf O Hf O O O O O O O O Hf O O O O O O Hf Hf Hf O Hf O O O O O Th O O Th Ba O O O O Th O O Th Ba O Th O O Th O O", "tags": "1110001011101001010110000001010001111000110010010101001010110110100101012222112221122111111211222121212111221111211122122111122222122121222111221111111111111111111111", "positions_angstrom": [[9.96, 6.452, 11.021], [9.124, 5.396, 9.997], [3.724, 1.755, 10.833], [1.648, 9.165, 5.756], [3.771, 7.743, 5.379], [7.476, 1.032, 6.02], [4.737, 7.949, 17.16], [8.667, 5.42, 8.433], [4.096, 8.728, 11.086], [9.22, -0.095, 14.619], [7.503, 1.402, 13.475], [5.131, 8.196, 6.166], [7.41, 9.797, 17.262], [7.151, 5.95, 8.313], [3.136, 3.356, 7.322], [4.394, 0.424, 13.034], [9.757, 3.975, 6.41], [9.341, 6.039, 12.435], [4.71, 3.02, 7.294], [6.416, 1.274, 10.426], [2.069, 4.322, 9.461], [0.182, 9.459, 6.372], [2.316, 7.725, 6.075], [6.136, 0.165, 8.042], [9.752, 8.157, 6.035], [8.655, 4.036, 7.599], [6.038, 0.501, 6.482], [1.941, 1.385, 12.799], [9.465, 2.635, 5.605], [1.896, 4.714, 11.025], [4.958, 1.707, 6.356], [1.26, 6.576, 5.656], [10.224, 6.617, 6.22], [3.222, 0.736, 12.019], [1.323, 3.688, 14.255], [5.162, 2.324, 10.368], [2.874, 9.811, 11.294], [5.891, 5.716, 7.324], [1.317, 1.88, 8.623], [0.708, 3.971, 7.127], [6.442, 10.35, 9.59], [4.683, 4.28, 12.601], [0.189, 0.71, 8.782], [9.818, 6.382, 7.792], [8.583, 9.735, 12.15], [0.458, 9.828, 7.948], [9.933, 0.17, 5.657], [7.9, 9.654, 9.656], [9.016, 1.282, 6.373], [0.923, 3.565, 11.643], [6.062, 6.858, 6.15], [10.248, 0.189, 10.263], [9.345, 1.273, 7.994], [4.539, 5.926, 8.215], [3.561, 7.593, 10.043], [2.402, 7.455, 7.685], [9.753, 8.0, 10.572], [9.585, 5.311, 5.482], [0.954, 2.686, 13.027], [5.549, 3.57, 11.337], [4.741, 8.423, 7.736], [5.334, 9.443, 10.297], [8.016, -0.169, 13.541], [5.104, 2.772, 8.838], [9.158, 9.508, 10.668], [5.697, 9.625, 5.659], [1.774, 3.389, 8.192], [1.053, 6.106, 11.02], [5.662, 4.224, 6.724], [5.632, 5.465, 13.13], [3.788, 7.325, 8.492], [4.591, 8.059, 12.436], [4.792, 3.869, 24.027], [8.293, 9.121, 24.045], [6.542, 1.204, 22.93], [8.292, 0.089, 22.653], [8.014, 1.647, 18.65], [8.343, 7.12, 18.633], [6.544, 7.827, 24.414], [4.794, 2.616, 22.442], [8.296, 7.87, 22.46], [0.957, 4.636, 19.832], [4.712, 9.402, 17.905], [6.54, 5.016, 24.46], [6.539, -0.23, 24.466], [4.812, 1.268, 18.786], [6.242, 9.054, 20.121], [4.787, 7.675, 20.321], [8.869, 2.093, 15.06], [8.259, 8.007, 16.75], [4.031, 7.95, 15.705], [4.792, 0.088, 22.645], [8.092, 7.994, 20.376], [2.702, 5.364, 18.724], [4.792, 9.123, 24.042], [1.292, 0.09, 22.646], [1.292, 3.87, 24.033], [8.119, 2.824, 20.238], [4.795, 7.868, 22.459], [10.105, 5.77, 18.649], [8.291, 3.868, 24.031], [3.323, 3.883, 20.035], [3.042, -0.227, 24.463], [9.994, 9.08, 16.898], [1.025, 9.884, 19.743], [8.861, 4.287, 19.103], [3.044, 6.458, 22.94], [10.039, 2.577, 24.406], [3.023, 1.379, 20.796], [7.073, 2.245, 15.974], [4.834, 2.586, 20.331], [1.447, 8.056, 20.357], [10.045, 7.829, 24.416], [6.6, 0.085, 18.862], [10.072, 1.898, 20.576], [1.931, 10.038, 17.279], [8.293, 5.344, 22.647], [10.042, 1.207, 22.934], [6.51, 6.661, 20.849], [10.044, 6.46, 22.941], [3.044, 5.017, 24.46], [8.597, 9.786, 19.726], [3.406, 1.348, 15.816], [10.028, 7.017, 20.684], [1.673, 1.858, 18.567], [3.044, 2.577, 24.398], [1.288, 2.616, 22.448], [10.044, -0.228, 24.467], [3.042, 1.206, 22.929], [8.292, 2.617, 22.445], [6.323, 3.772, 19.841], [10.042, 5.017, 24.46], [1.294, 5.341, 22.646], [3.027, 6.596, 20.782], [1.293, 7.867, 22.459], [1.462, 2.808, 20.35], [1.292, 9.124, 24.041], [6.543, 6.459, 22.939], [6.541, 2.575, 24.4], [3.024, 0.078, 18.856], [6.563, 1.36, 20.827], [1.356, 7.036, 18.68], [4.794, 5.342, 22.642], [3.042, 7.829, 24.413], [6.217, 7.341, 16.729], [5.793, 7.479, 14.186], [3.277, 4.774, 11.87], [3.715, 4.286, 17.351], [2.104, 3.002, 16.406], [6.689, 4.544, 17.399], [6.67, 9.608, 14.097], [4.276, 6.892, 18.392], [10.45, 1.653, 16.279], [8.087, 7.304, 14.832], [10.047, 0.415, 18.401], [9.407, 6.142, 16.742], [4.535, 3.191, 13.768], [10.07, 5.877, 14.649], [8.174, 3.618, 12.002], [0.809, 7.722, 14.587], [0.992, 9.668, 15.358], [3.318, 9.083, 20.202], [9.981, 2.118, 13.221], [5.363, 1.289, 14.815], [1.123, 4.809, 17.362], [8.775, 4.042, 14.653]]}, "run_times": ["melt and quench of 2 cells with the learned potential PET-MAD, 64 runs (166 atoms): 2,287 to 4,981 s each on 4 vCPUs (AMD EPYC, Intel Xeon).", "r²SCAN relaxation, 128 runs (166 atoms): 161 to 1,592 s each on 16 vCPUs (AMD EPYC, Intel Xeon).", "HSE06 single point, 4 runs (166 atoms): 442 to 631 s each on 16 vCPUs (AMD EPYC)."]}